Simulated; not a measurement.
{"material": "Au on 6H-SiC(0001)", "family": "contacts to silicon carbide", "design": {"semiconductor": "6H-SiC", "face": "(0001)", "contact": "Au"}, "name": "Au on 6H-SiC(0001)", "semiconductor": "6H-SiC", "semiconductor_face": "(0001)", "contact": "Au", "contact_structure": "fcc", "contact_space_group": "Fm-3m", "spin": "none, so any magnetic order is left out", "terminating_element": null, "segregated_element": null, "method": "Periodic cells of alternating semiconductor and contact, each with two interfaces and its own orientation of the contact, which takes the strain. The learned potential PET-MAD chose each cell's endings and arrangement. Our DFT code then relaxed all but the semiconductor's middle in r²SCAN (PAW, 480 eV). A barrier joins r²SCAN's Fermi level to the bulk's HSE06 band edges through the electrostatic potential in that middle, with spin–orbit coupling in the valence edge. It is the named face's, and the interface energy is the mean of that face's and the opposite one's. The interface energy is against the bulk semiconductor and the strained contact, whose strain energy is the learned potential's, at the chemical potentials given, which are in the middle of any range that is left free, and against the pure element for any added atoms. That with no reservoir has each cell at the potentials that favour it least, of those that the two crystals allow. A relaxation has settled once its forces are under 0.12 eV/Å and the next step promises under 0.03 eV, or once they are under 0.35 eV/Å and two steps have gained under 0.03 eV.", "check_against_measurements": {"summary": "This method failed its comparison with measurements on such contacts. Against 8 published barriers of cleanly laid or reacted contacts on bare 6H-SiC, it was 0.39 eV off (root mean square), and 0.18 eV too high on average. Seven more, on oxygen-covered 3C-SiC, were 0.71 eV too low. Over all 15, the difference between two contacts was 0.51 eV off, which is worse than the 0.41 eV of predicting none, and had the right sign in only 12 of 23 pairs that differ by 0.2 eV or more. Most compounds, and interface energies, are unchecked. The calculated gaps are 0.11 to 0.14 eV under the measured ones in Hara's thesis (Kyoto University). So these values are this method's, and aren't known to be a real contact's.", "properties": {}}, "notes": ["on this polar face the barrier is rough, as the potential's slope in the semiconductor's middle is followed in a straight line to the face", "every interface is clean and at 0 K; the search lets the outer 3 to 4 Å of each crystal mix, which for a reactive metal can take up most or all of the contact, as that may be only 11 Å thick", "the search is short and can miss the lowest arrangement, and the barriers have no image lowering or band bending", "the k-mesh is shifted to leave out the zone's centre, so states at a band's very edge aren't sampled; a negative barrier means that the Fermi level lies in the band, and its size is rough", "VASP supplied the band edges' small steps from the k-mesh to the true extrema, and the spin–orbit shift", "the search could add or remove outer atoms, so the element that meets the contact needn't be the one that usually ends this face"], "electron_barrier_eV": 1.4, "hole_barrier_eV": 1.51, "hse06_band_gap_eV": 2.91, "interface_energy_J_per_m2": 1.37, "interface_energy_with_no_reservoir_J_per_m2": 1.72, "values_are": "means over the cells", "cells_without_a_result": 0, "barrier_standard_error_eV": 0.19, "barrier_standard_error_is": "from the 0.27 eV by which such a contact's cells usually scatter", "chemical_potentials_against_the_elements_eV": {"Si": -0.36, "C": -0.36, "Au": 0.0}, "cells": [{"contact_face": "(111)", "contact_strains_percent": [5.5, 5.5], "area_angstrom2": 24.6, "formula": "C24Au17Si27", "electron_barrier_eV": 1.51, "hole_barrier_eV": 1.4, "interface_energy_J_per_m2": 1.38, "rough_electron_barrier_at_the_opposite_face_eV": 0.79, "k_mesh": [6, 6, 1], "largest_force_eV_per_angstrom": 0.056, "relaxation_settled": true, "thickest_mixed_layer_angstrom": 0.0, "contact_atoms": 17, "contact_atoms_over_3.6_angstrom_from_the_semiconductors": 12, "structure_from_the_learned_potential": {"lattice_angstrom": [[0.0, 5.329, 0.0], [-4.615, -2.664, 0.0], [1.546, 2.658, 35.241]], "species": ["Au", "Au", "Au", "Au", "Au", "Si", "Si", "Si", "C", "C", "C", "Si", "Si", "Si", "C", "C", "C", "Si", "Si", "Si", "C", "C", "C", "Si", "Si", "Si", "C", "C", "C", "Si", "Si", "Si", "C", "C", "C", "Si", "Si", "Si", "C", "C", "C", "Si", "Si", "Si", "C", "C", "C", "Si", "Si", "Si", "C", "C", "C", "Si", "Si", "Si", "Au", "Au", "Au", "Au", "Au", "Au", "Au", "Au", "Au", "Au", "Au", "Au"], "cartesian_positions_angstrom": [[-4.566, 2.688, -13.365], [-1.591, 2.688, -13.362], [-3.078, -0.066, -13.365], [-4.615, 0.884, -11.2], [-1.539, 0.882, -11.2], [-4.322, -1.061, -9.737], [-3.077, 2.115, -9.739], [-1.835, -1.063, -9.735], [-1.542, -0.89, -7.872], [-3.077, 1.779, -7.874], [-4.613, -0.891, -7.872], [-4.62, -2.668, -7.238], [-1.534, 2.661, -7.237], [-3.078, 0.005, -7.237], [-3.078, 0.003, -5.348], [-0.003, -0.002, -5.349], [-1.537, 2.663, -5.348], [0.0, 1.775, -4.714], [-1.54, 4.441, -4.714], [-3.077, 1.777, -4.714], [0.0, 1.776, -2.831], [-1.538, 4.441, -2.831], [-3.077, 1.776, -2.831], [-1.538, 0.888, -2.204], [-3.077, -1.776, -2.204], [0.0, 3.553, -2.204], [-1.538, 0.888, -0.317], [-3.077, -1.776, -0.317], [0.0, 3.553, -0.317], [-3.077, 0.0, 0.314], [0.0, 0.0, 0.314], [-1.538, 2.664, 0.314], [-3.077, 0.0, 2.206], [0.0, 0.0, 2.206], [-1.538, 2.664, 2.206], [-1.538, 0.888, 2.831], [-3.077, -1.776, 2.831], [0.0, 3.553, 2.831], [-1.538, 0.888, 4.72], [-3.076, -1.776, 4.72], [0.0, 3.553, 4.72], [0.0, 1.776, 5.348], [-1.538, 4.441, 5.348], [-3.077, 1.776, 5.348], [-4.616, -0.886, 7.237], [-1.539, 4.443, 7.237], [-3.077, 1.778, 7.238], [-4.615, 2.666, 7.868], [-3.077, 0.002, 7.868], [-1.539, 2.667, 7.868], [-3.078, 0.003, 9.768], [-4.616, 2.668, 9.768], [-1.539, 2.668, 9.767], [-1.538, 4.445, 10.409], [-3.077, 1.78, 10.409], [-4.615, -0.884, 10.409], [-1.549, 4.437, 12.816], [-3.087, 1.772, 12.816], [-0.011, 1.772, 12.816], [-1.541, 2.658, 15.124], [-4.613, 2.651, 15.124], [-3.083, -0.014, 15.124], [-3.076, 3.541, 17.388], [-4.614, 0.876, 17.388], [-1.538, 0.876, 17.367], [-4.62, -0.907, 19.62], [-1.534, 4.437, 19.62], [-3.066, 1.759, 19.62]]}, "structure_relaxed_in_r2scan": {"lattice_angstrom": [[0.0, 5.329, 0.0], [-4.615, -2.664, 0.0], [1.478, 2.697, 35.065]], "species": ["Au", "Au", "Au", "Au", "Au", "Si", "Si", "Si", "C", "C", "C", "Si", "Si", "Si", "C", "C", "C", "Si", "Si", "Si", "C", "C", "C", "Si", "Si", "Si", "C", "C", "C", "Si", "Si", "Si", "C", "C", "C", "Si", "Si", "Si", "C", "C", "C", "Si", "Si", "Si", "C", "C", "C", "Si", "Si", "Si", "C", "C", "C", "Si", "Si", "Si", "Au", "Au", "Au", "Au", "Au", "Au", "Au", "Au", "Au", "Au", "Au", "Au"], "cartesian_positions_angstrom": [[-4.491, 2.681, -13.363], [-1.537, 2.662, -13.336], [-3.03, -0.12, -13.363], [-4.555, 0.91, -11.211], [-1.529, 0.824, -11.211], [-4.387, -1.021, -9.738], [-3.014, 2.108, -9.733], [-1.794, -1.11, -9.733], [-1.548, -0.89, -7.87], [-3.081, 1.785, -7.87], [-4.622, -0.885, -7.87], [-4.627, -2.666, -7.242], [-1.54, 2.665, -7.23], [-3.082, 0.01, -7.242], [-3.08, 0.003, -5.349], [-0.005, 0.001, -5.349], [-1.541, 2.666, -5.342], [-0.003, 1.778, -4.716], [-1.542, 4.442, -4.716], [-3.08, 1.778, -4.716], [0.0, 1.776, -2.831], [-1.538, 4.441, -2.831], [-3.077, 1.776, -2.831], [-1.538, 0.888, -2.204], [-3.077, -1.776, -2.204], [0.0, 3.553, -2.204], [-1.538, 0.888, -0.317], [-3.077, -1.776, -0.317], [0.0, 3.553, -0.317], [-3.077, 0.0, 0.314], [0.0, 0.0, 0.314], [-1.538, 2.664, 0.314], [-3.077, 0.0, 2.206], [0.0, 0.0, 2.206], [-1.538, 2.664, 2.206], [-1.538, 0.888, 2.831], [-3.077, -1.776, 2.831], [0.0, 3.553, 2.831], [-1.536, 0.888, 4.718], [-3.075, -1.776, 4.717], [0.002, 3.552, 4.717], [0.002, 1.776, 5.349], [-1.536, 4.44, 5.349], [-3.075, 1.776, 5.349], [-4.611, -0.889, 7.237], [-1.535, 4.44, 7.236], [-3.073, 1.776, 7.237], [-4.612, 2.664, 7.873], [-3.072, -0.0, 7.871], [-1.534, 2.663, 7.871], [-3.071, -0.001, 9.768], [-4.611, 2.664, 9.774], [-1.534, 2.662, 9.768], [-1.535, 4.439, 10.407], [-3.07, 1.774, 10.407], [-4.61, -0.888, 10.407], [-1.553, 4.397, 12.799], [-3.097, 1.786, 12.798], [0.028, 1.807, 12.799], [-1.537, 2.685, 15.093], [-4.587, 2.644, 15.085], [-3.097, -0.017, 15.093], [-3.077, 3.547, 17.307], [-4.614, 0.884, 17.307], [-1.536, 0.882, 17.273], [-4.619, -0.9, 19.499], [-1.535, 4.443, 19.499], [-3.089, 1.779, 19.498]]}}, {"contact_face": "(111)", "contact_strains_percent": [5.5, 5.5], "area_angstrom2": 57.4, "formula": "C56Au40Si63", "electron_barrier_eV": 1.3, "hole_barrier_eV": 1.61, "interface_energy_J_per_m2": 1.36, "rough_electron_barrier_at_the_opposite_face_eV": 1.15, "k_mesh": [4, 4, 1], "largest_force_eV_per_angstrom": 0.079, "relaxation_settled": true, "thickest_mixed_layer_angstrom": 0.8, "contact_atoms": 40, "contact_atoms_over_3.6_angstrom_from_the_semiconductors": 23, "structure_from_the_learned_potential": {"lattice_angstrom": [[-1.538, 7.993, 0.0], [-6.153, -5.329, 0.0], [-0.94, -3.19, 35.453]], "species": ["Au", "Au", "Au", "Au", "Au", "Au", "Au", "Au", "Au", "Au", "Au", "Au", "Si", "Si", "Si", "Si", "Si", "Si", "C", "C", "C", "C", "C", "C", "C", "Si", "Si", "Si", "Si", "Si", "Si", "Si", "C", "C", "C", "C", "C", "C", "C", "Si", "Si", "Si", "Si", "Si", "Si", "Si", "C", "C", "C", "C", "C", "C", "C", "Si", "Si", "Si", "Si", "Si", "Si", "Si", "C", "C", "C", "C", "C", "C", "C", "Si", "Si", "Si", "Si", "Si", "Si", "Si", "C", "C", "C", "C", "C", "C", "C", "Si", "Si", "Si", "Si", "Si", "Si", "Si", "C", "C", "C", "C", "C", "C", "C", "Si", "Si", "Si", "Si", "Si", "Si", "Si", "C", "C", "C", "C", "C", "C", "C", "Si", "Si", "Si", "Si", "Si", "Si", "Si", "C", "C", "C", "C", "C", "C", "C", "Si", "Si", "Si", "Si", "Si", "Si", "Si", "Au", "Au", "Au", "Au", "Au", "Au", "Au", "Si", "Au", "Au", "Au", "Au", "Au", "Au", "Au", "Au", "Au", "Au", "Au", "Au", "Au", "Au", "Au", "Au", "Au", "Au", "Au", "Au", "Au"], "cartesian_positions_angstrom": [[-4.125, 3.922, -13.484], [-2.37, -1.141, -13.487], [-1.444, 5.387, -13.494], [-5.347, -1.767, -13.426], [-4.7, 1.011, -13.331], [-1.888, 1.87, -13.248], [-5.481, -4.354, -12.614], [-3.079, 5.332, -11.214], [-2.952, 0.154, -11.166], [-6.12, -0.201, -11.172], [-4.803, 2.73, -11.117], [-6.073, -3.668, -9.963], [-1.562, 4.035, -9.758], [-4.531, -1.236, -9.748], [-1.193, -0.71, -9.756], [-4.926, 4.685, -9.737], [-6.512, 1.842, -9.736], [-2.828, 2.038, -9.743], [-1.533, 4.419, -7.897], [-4.617, -0.903, -7.883], [-4.636, 4.45, -7.881], [-1.526, -0.872, -7.892], [-3.065, 1.786, -7.88], [-6.171, 1.779, -7.876], [-6.153, -3.555, -7.757], [-3.076, 5.33, -7.279], [-4.621, 2.667, -7.27], [-6.156, -0.007, -7.269], [-3.075, 0.001, -7.272], [-1.526, 2.656, -7.198], [-4.63, -2.67, -7.19], [-6.156, -5.316, -7.189], [-4.611, -2.661, -5.318], [-6.154, -0.003, -5.367], [-3.077, 0.001, -5.368], [-4.618, 2.665, -5.368], [-0.002, -0.007, -5.317], [-1.544, 2.667, -5.323], [-3.076, 5.329, -5.374], [-6.154, -3.552, -4.703], [-1.54, 4.445, -4.718], [-4.614, -0.884, -4.716], [-6.151, 1.772, -4.717], [-1.543, -0.892, -4.717], [-3.082, 1.776, -4.718], [-4.61, 4.44, -4.718], [-6.153, -3.553, -2.831], [-1.538, 4.441, -2.831], [-4.615, -0.888, -2.831], [-6.153, 1.776, -2.831], [-1.538, -0.888, -2.831], [-3.077, 1.776, -2.831], [-4.615, 4.441, -2.831], [-1.538, 0.888, -2.204], [-3.077, 3.553, -2.204], [-6.153, -1.776, -2.204], [-1.538, 6.217, -2.204], [-3.077, -1.776, -2.204], [-4.615, 0.888, -2.204], [-6.153, 3.553, -2.204], [-1.538, 0.888, -0.317], [-3.077, 3.553, -0.317], [-6.153, -1.776, -0.317], [-1.538, 6.217, -0.317], [-3.077, -1.776, -0.317], [-4.615, 0.888, -0.317], [-6.153, 3.553, -0.317], [-4.615, -2.664, 0.314], [-6.153, 0.0, 0.314], [-3.077, 0.0, 0.314], [-4.615, 2.664, 0.314], [0.0, 0.0, 0.314], [-1.538, 2.664, 0.314], [-3.077, 5.329, 0.314], [-4.615, -2.664, 2.206], [-6.153, 0.0, 2.206], [-3.077, 0.0, 2.206], [-4.615, 2.664, 2.206], [0.0, 0.0, 2.206], [-1.538, 2.664, 2.206], [-3.077, 5.329, 2.206], [-1.538, 0.888, 2.831], [-3.077, 3.553, 2.831], [-6.153, -1.776, 2.831], [-1.538, 6.217, 2.831], [-3.077, -1.776, 2.831], [-4.615, 0.888, 2.831], [-6.153, 3.553, 2.831], [-1.54, 0.888, 4.722], [-3.076, 3.554, 4.722], [-6.154, -1.776, 4.721], [-1.537, 6.217, 4.722], [-3.075, -1.777, 4.721], [-4.614, 0.89, 4.721], [-6.154, 3.554, 4.722], [-6.156, -3.553, 5.346], [-1.538, 4.441, 5.348], [-4.615, -0.888, 5.341], [-6.152, 1.778, 5.346], [-1.537, -0.889, 5.346], [-3.077, 1.778, 5.348], [-4.615, 4.441, 5.347], [-4.616, -0.887, 7.228], [-6.152, 1.783, 7.238], [-6.158, -3.552, 7.239], [-1.535, -0.891, 7.239], [-3.077, 1.777, 7.243], [-1.538, 4.443, 7.243], [-4.616, 4.442, 7.243], [-3.076, -0.005, 7.856], [-4.621, -2.661, 7.856], [-6.149, 0.007, 7.855], [-7.692, 2.666, 7.868], [-1.54, 2.667, 7.869], [-3.078, 5.33, 7.87], [-4.614, 2.667, 7.87], [-3.073, -0.014, 9.75], [-6.143, 0.015, 9.749], [-4.632, -2.658, 9.751], [-7.692, 2.667, 9.769], [-3.078, 5.325, 9.785], [-4.61, 2.669, 9.785], [-1.544, 2.671, 9.783], [-1.52, 4.454, 10.386], [-4.633, 4.455, 10.388], [-3.077, 1.757, 10.386], [-4.616, -0.885, 10.393], [-6.154, 1.785, 10.416], [-1.533, -0.887, 10.419], [-6.16, -3.553, 10.416], [-1.193, 4.739, 12.765], [-5.049, 4.589, 12.771], [-2.986, 1.32, 12.765], [-1.465, -1.004, 12.823], [-6.096, 1.9, 12.821], [-6.289, -3.552, 12.82], [-4.62, -0.887, 12.817], [-3.077, 3.545, 13.581], [-7.677, 2.683, 15.225], [-5.568, 0.499, 15.272], [-5.35, -2.4, 15.264], [-2.943, -0.756, 15.272], [-2.121, 2.036, 15.355], [-2.264, 5.171, 15.326], [-4.852, 3.457, 15.366], [-1.262, 3.483, 17.525], [-4.652, -0.888, 17.626], [-7.143, 1.048, 17.606], [-1.655, 0.309, 17.602], [-4.157, 1.957, 17.581], [-5.001, -3.979, 17.592], [-3.862, 5.334, 17.557], [-6.502, -0.556, 19.94], [-3.322, 0.439, 19.838], [-5.983, 2.35, 19.802], [-0.641, 1.879, 19.741], [-3.138, 3.624, 19.677], [-3.956, -2.527, 19.843], [-2.6, 6.544, 20.003]]}, "structure_relaxed_in_r2scan": {"lattice_angstrom": [[-1.538, 7.993, 0.0], [-6.153, -5.329, 0.0], [-0.974, -3.206, 35.301]], "species": ["Au", "Au", "Au", "Au", "Au", "Au", "Au", "Au", "Au", "Au", "Au", "Au", "Si", "Si", "Si", "Si", "Si", "Si", "C", "C", "C", "C", "C", "C", "C", "Si", "Si", "Si", "Si", "Si", "Si", "Si", "C", "C", "C", "C", "C", "C", "C", "Si", "Si", "Si", "Si", "Si", "Si", "Si", "C", "C", "C", "C", "C", "C", "C", "Si", "Si", "Si", "Si", "Si", "Si", "Si", "C", "C", "C", "C", "C", "C", "C", "Si", "Si", "Si", "Si", "Si", "Si", "Si", "C", "C", "C", "C", "C", "C", "C", "Si", "Si", "Si", "Si", "Si", "Si", "Si", "C", "C", "C", "C", "C", "C", "C", "Si", "Si", "Si", "Si", "Si", "Si", "Si", "C", "C", "C", "C", "C", "C", "C", "Si", "Si", "Si", "Si", "Si", "Si", "Si", "C", "C", "C", "C", "C", "C", "C", "Si", "Si", "Si", "Si", "Si", "Si", "Si", "Au", "Au", "Au", "Au", "Au", "Au", "Au", "Si", "Au", "Au", "Au", "Au", "Au", "Au", "Au", "Au", "Au", "Au", "Au", "Au", "Au", "Au", "Au", "Au", "Au", "Au", "Au", "Au", "Au"], "cartesian_positions_angstrom": [[-4.022, 3.892, -13.459], [-2.441, -1.173, -13.475], [-1.435, 5.534, -13.48], [-5.424, -1.8, -13.415], [-4.718, 0.981, -13.273], [-1.891, 1.842, -13.191], [-5.483, -4.428, -12.653], [-3.093, 5.342, -11.214], [-2.899, 0.184, -11.137], [-6.121, -0.259, -11.155], [-4.843, 2.753, -11.104], [-6.068, -3.698, -9.952], [-1.595, 4.071, -9.742], [-4.491, -1.221, -9.747], [-1.186, -0.75, -9.738], [-4.923, 4.689, -9.721], [-6.512, 1.817, -9.728], [-2.852, 2.082, -9.746], [-1.536, 4.426, -7.889], [-4.612, -0.901, -7.885], [-4.64, 4.454, -7.874], [-1.527, -0.874, -7.884], [-3.068, 1.798, -7.888], [-6.172, 1.78, -7.874], [-6.156, -3.554, -7.769], [-3.08, 5.333, -7.274], [-4.622, 2.67, -7.272], [-6.152, -0.003, -7.272], [-3.076, 0.009, -7.279], [-1.53, 2.659, -7.203], [-4.631, -2.665, -7.194], [-6.156, -5.317, -7.192], [-4.612, -2.661, -5.317], [-6.151, -0.003, -5.366], [-3.076, 0.004, -5.369], [-4.616, 2.664, -5.364], [-0.0, -0.007, -5.316], [-1.541, 2.669, -5.323], [-3.075, 5.329, -5.368], [-6.154, -3.553, -4.707], [-1.538, 4.446, -4.721], [-4.612, -0.882, -4.721], [-6.149, 1.772, -4.72], [-1.544, -0.891, -4.721], [-3.081, 1.777, -4.722], [-4.61, 4.439, -4.721], [-6.153, -3.553, -2.831], [-1.538, 4.441, -2.831], [-4.615, -0.888, -2.831], [-6.153, 1.776, -2.831], [-1.538, -0.888, -2.831], [-3.077, 1.776, -2.831], [-4.615, 4.441, -2.831], [-1.538, 0.888, -2.204], [-3.077, 3.553, -2.204], [-6.153, -1.776, -2.204], [-1.538, 6.217, -2.204], [-3.077, -1.776, -2.204], [-4.615, 0.888, -2.204], [-6.153, 3.553, -2.204], [-1.538, 0.888, -0.317], [-3.077, 3.553, -0.317], [-6.153, -1.776, -0.317], [-1.538, 6.217, -0.317], [-3.077, -1.776, -0.317], [-4.615, 0.888, -0.317], [-6.153, 3.553, -0.317], [-4.615, -2.664, 0.314], [-6.153, 0.0, 0.314], [-3.077, 0.0, 0.314], [-4.615, 2.664, 0.314], [0.0, 0.0, 0.314], [-1.538, 2.664, 0.314], [-3.077, 5.329, 0.314], [-4.615, -2.664, 2.206], [-6.153, 0.0, 2.206], [-3.077, 0.0, 2.206], [-4.615, 2.664, 2.206], [0.0, 0.0, 2.206], [-1.538, 2.664, 2.206], [-3.077, 5.329, 2.206], [-1.538, 0.888, 2.831], [-3.077, 3.553, 2.831], [-6.153, -1.776, 2.831], [-1.538, 6.217, 2.831], [-3.077, -1.776, 2.831], [-4.615, 0.888, 2.831], [-6.153, 3.553, 2.831], [-1.539, 0.886, 4.72], [-3.075, 3.552, 4.722], [-6.154, -1.778, 4.72], [-1.537, 6.216, 4.721], [-3.075, -1.778, 4.72], [-4.615, 0.889, 4.719], [-6.153, 3.553, 4.721], [-6.154, -3.555, 5.347], [-1.537, 4.44, 5.35], [-4.614, -0.888, 5.343], [-6.152, 1.778, 5.349], [-1.536, -0.891, 5.349], [-3.076, 1.775, 5.349], [-4.613, 4.439, 5.35], [-4.614, -0.889, 7.227], [-6.151, 1.781, 7.24], [-6.156, -3.556, 7.237], [-1.532, -0.894, 7.241], [-3.075, 1.773, 7.242], [-1.535, 4.44, 7.243], [-4.613, 4.44, 7.243], [-3.073, -0.01, 7.863], [-4.622, -2.663, 7.859], [-6.146, 0.005, 7.863], [-7.69, 2.664, 7.882], [-1.536, 2.662, 7.873], [-3.074, 5.326, 7.877], [-4.611, 2.663, 7.877], [-3.072, -0.015, 9.756], [-6.143, 0.014, 9.758], [-4.63, -2.659, 9.748], [-7.692, 2.667, 9.782], [-3.075, 5.326, 9.791], [-4.609, 2.668, 9.786], [-1.539, 2.665, 9.78], [-1.522, 4.443, 10.38], [-4.632, 4.453, 10.385], [-3.074, 1.761, 10.387], [-4.614, -0.889, 10.394], [-6.154, 1.787, 10.431], [-1.533, -0.886, 10.43], [-6.153, -3.553, 10.43], [-1.19, 4.696, 12.745], [-5.036, 4.585, 12.74], [-2.909, 1.287, 12.735], [-1.417, -1.024, 12.83], [-6.09, 1.881, 12.822], [-6.25, -3.528, 12.822], [-4.608, -0.882, 12.813], [-3.094, 3.507, 13.507], [-7.629, 2.693, 15.212], [-5.604, 0.499, 15.267], [-5.276, -2.369, 15.276], [-2.939, -0.66, 15.261], [-2.005, 2.094, 15.283], [-2.293, 5.158, 15.276], [-4.844, 3.481, 15.33], [-1.236, 3.506, 17.471], [-4.715, -0.859, 17.632], [-7.231, 1.028, 17.544], [-1.605, 0.39, 17.511], [-4.173, 1.913, 17.494], [-4.963, -3.999, 17.566], [-3.951, 5.418, 17.442], [-6.642, -0.55, 19.95], [-3.275, 0.451, 19.726], [-6.024, 2.26, 19.698], [-0.648, 1.92, 19.647], [-3.218, 3.627, 19.492], [-3.982, -2.525, 19.768], [-2.684, 6.544, 19.884]]}}], "notes_on_the_results": {"notes": ["the search could add or remove atoms at the chemical potentials given, as if from a reservoir, and the interface energy includes what that gained; had the two crystals been their only source, with pure elements left over, the same cells would give 1.72 J/m², or less if those elements reacted in turn"]}, "run_times": ["structure search with the learned potential PET-MAD, 3 runs (68 to 187 atoms): 260 to 638 s each on 16 vCPUs (Intel Xeon).", "r²SCAN relaxation in our DFT code, 2 runs (68 to 159 atoms): 72 to 140 s each on 16 vCPUs (AMD EPYC).", "r²SCAN single point in our DFT code (68 atoms): 77 s on 16 vCPUs (AMD EPYC).", "r²SCAN single point in our DFT code (159 atoms): 148 s on 16 vCPUs (AMD EPYC)."]}